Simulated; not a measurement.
{"formula": "H4B2O4", "space_group": "P2_1/c", "property": "effective masses", "method": {"name": "r²SCAN+rVV10 without spin–orbit coupling or phonons, as the bare bands' conductivity masses, averaged over each edge's carriers at 300 K", "program": "The DFT code and BoltzTraP2 26.3.1"}, "notes": ["A carrier's mass is the harmonic mean over directions.", "The distance to the next band is the least at one k-point, among the states within 0.1 eV of the edge.", "Coordinates of k are in the reciprocal axes of the conventional cell.", "The remaining notes are on the crystal's structure and ground state.", "In a crystal of molecules, the gap in r²SCAN+rVV10 was typically 35 to 45% narrower than by G₀W₀ in our tests."], "caution": "Some of these results are doubtful; see the notes after them.", "values": {"electron_mass_mₑ": 1.5, "electron_masses_by_direction_mₑ": {"at 3° from a": 1.1, "along b": 1.5, "at 3° from the normal to the ab plane": 2.5}, "electron_density_of_states_mass_mₑ": 1.5, "effective_density_of_conduction_states_at_300_K_per_cm3": 4.8e+19, "conduction_bottom_at": "Γ", "distance_to_the_next_conduction_band_eV": 0.19, "hole_mass_mₑ": 5.8, "hole_masses_by_direction_mₑ": {"at 8° from [101]": 4.1, "along b": 4.4, "at 10° from [10−1]": 22}, "hole_density_of_states_mass_mₑ": 13, "effective_density_of_valence_states_at_300_K_per_cm3": 1.2e+21, "valence_top_at": "near k = (0.17, 0, −0.38)", "distance_to_the_next_valence_band_eV": 0.0}, "structure": {"cell": {"a": 7.065, "b": 7.616, "c": 6.786, "beta": 113.33}, "sites": [["H", "4e", 0.0671, 0.2006, 0.0598], ["H", "4e", 0.2038, 0.5655, 0.6979], ["H", "4e", 0.3318, 0.6195, 0.3494], ["H", "4e", 0.3795, 0.1602, 0.8818], ["B", "4e", 0.0787, 0.5767, 0.0863], ["B", "4e", 0.4249, 0.0823, 0.4221], ["O", "4e", 0.0525, 0.7453, 0.5624], ["O", "4e", 0.2474, 0.0556, 0.2429], ["O", "4e", 0.2478, 0.5224, 0.2607], ["O", "4e", 0.4785, 0.2465, 0.9762]], "relaxed_in": "r²SCAN+rVV10", "starting_structure": "a measured one from the Crystallography Open Database"}, "ground_state": {"method": "r²SCAN+rVV10", "program": "dft", "energy_above_hull_meV_per_atom": 187, "magnetic_order": "none"}, "notes_on_the_results": {"notes": ["The remaining notes are on the crystal's structure and ground state.", "Its volume ends 7% smaller than in the measured structure from which it began. The calculation leaves out thermal and zero-point expansion.", "Learned potentials relaxed some other structures of this formula and put them higher, and DFT didn't calculate them, so one may still be lower."], "on_the_method": {"known_error": "We have no test on crystals of molecules or on bands as narrow as its holes', whose masses depend strongly on the functional, and whose real carriers often hop as small polarons."}}, "run_times": {"this_property": ["r²SCAN+rVV10 single point with band energies, 7 runs (40 atoms, 36 k-points): from 7 s (bands at 1 k-point) to 38 s (bands at 285 k-points) on 16 vCPUs, summing to 2.6 min.", "BoltzTraP2, band interpolation and Boltzmann transport (40 atoms, 8 bands, 654 irreducible k-points): 31 s on 4 vCPUs (AMD EPYC).", "Together these used 44 vCPU-minutes."]}}